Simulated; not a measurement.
{"formula": "Ba8Ag3Au2", "space_group": "Cmmm", "property": "electric field gradients and quadrupole couplings", "method": {"name": "r²SCAN", "program": "dft", "known_error": "These runs use the DFT code's usual PAW data, as the ground state did."}, "notes": ["The gradients are for atoms at rest. Vzz is the tensor's principal value of largest size. A coupling is the size of eQVzz/h, for the isotope's tabulated quadrupole moment Q (Stone, IAEA, INDC(NDS)-0833, 2021). A site's number counts its element's sites in the structure's order.", "Spin–orbit coupling is left out, which can move the gradients at and beside Au. In our tests it moved some heavy elements' by next to nothing, and Bi's in Bi₂Se₃ by over half.", "The gradients are those of the magnetic state, whose order, uneven filling of the orbitals or slight distortion can give a site a gradient or an asymmetry that the structure's symmetry forbids. Where it makes a site's atoms differ, the largest is given. An NQR line leaves out the hyperfine field of that order, which would split it."], "caution": "Some of these results are doubtful; see the notes after them.", "structure": {"cell": {"a": 11.433, "b": 16.049, "c": 5.685}, "sites": [["Ba", "4i", 0, 0.1287, 0], ["Ba", "4i", 0, 0.3739, 0], ["Ba", "8q", 0.2464, 0.3723, 0.5], ["Ag", "2c", 0.5, 0, 0.5], ["Ag", "4g", 0.2496, 0, 0], ["Au", "4j", 0, 0.2471, 0.5]], "relaxed_in": "r²SCAN", "starting_structure": "a calculated one from the Alexandria database"}, "values": {"sites": {"Ba1": {"Vzz_1e21_V_per_m2": -2.28, "asymmetry": 0.19, "isotope": "137Ba", "quadrupole_coupling_size_MHz": 13.0, "highest_NQR_line_MHz": 6.55}, "Ba2": {"Vzz_1e21_V_per_m2": 4.89, "asymmetry": 0.76, "isotope": "137Ba", "quadrupole_coupling_size_MHz": 27.9, "highest_NQR_line_MHz": 15.2}, "Ba3": {"Vzz_1e21_V_per_m2": -4.4, "asymmetry": 0.4, "isotope": "137Ba", "quadrupole_coupling_size_MHz": 25.1, "highest_NQR_line_MHz": 12.9}, "Ag1": {"Vzz_1e21_V_per_m2": 1.72, "asymmetry": 0.48}, "Ag2": {"Vzz_1e21_V_per_m2": -0.97, "asymmetry": 0.7}, "Au": {"Vzz_1e21_V_per_m2": 5.14, "asymmetry": 0.66, "Vzz_axis": "along b", "isotope": "197Au", "quadrupole_coupling_size_MHz": 68.0, "highest_NQR_line_MHz": 36.3}}}, "ground_state": {"method": "r²SCAN", "program": "dft", "energy_above_hull_meV_per_atom": 48, "magnetic_order": "ferromagnetic", "kind_of_order_is_decided_in_this_method": false}, "notes_on_the_results": {"notes": ["At Au, a coarser mesh of k-points changes the gradient by 7%.", "The gradient at Au is less sure than the known error says. Those of linear gold(I) were 11 to 38% too small, and those of square-planar gold(III) up to 1.9 mm/s off, most of all where the measured one is near zero.", "At Ba1, Ba2, Ba3, Ag1 and Ag2, a coarser mesh of k-points may change the gradient by up to a quarter, or by 0.04 × 10²¹ V/m² where it is small.", "The remaining notes are on the crystal's structure and ground state.", "The magnetic order is undecided, since no order with opposed spins was tried. DFT often gives a metal weak moments that the real one lacks, so this one's may not be real."]}, "run_times": {"this_property": ["r²SCAN single point with electric field gradients (13 atoms, 384 k-points, spin-polarised): 2.1 min on 16 vCPUs (Intel Xeon).", "r²SCAN single point with electric field gradients on a coarser k-mesh as a check (13 atoms, 180 k-points, spin-polarised): 2.8 min on 16 vCPUs (Intel Xeon).", "Together these used 79 vCPU-minutes."]}}